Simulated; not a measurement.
{"material": "amorphous SiO₂/largely crystalline HfO₂ with an oxide layer of C, at 10.9×10¹⁴ cations/cm²", "family": "thinner and thicker dipole layers between amorphous silica and largely crystalline hafnia", "design": {"dopant": "C", "codopant": null, "share": 50, "cations": 12}, "added_cations_1e14_per_cm2": {"C": 10.88}, "method": "Learned potentials made this structure. NEP89 quenched the two films, and PET-MAD relaxed them, and then, with every mass set to 25 u, melted the middle of the stack at 5000 K, held it at 3200 K for 4.5 ps, cooled it to 1400 K in 9 ps and then to 100 K, and relaxed it. r²SCAN at 500 eV (PAW, Γ point, dipole correction) then relaxed it for up to 12 steps, towards 0.12 eV/Å. Atoms tagged 0 stayed where the potentials put them, and those tagged 2 moved as one body. The undoped stacks' and crystalline oxides' values were calculated beforehand in the DFT code, with the same PAW files. A threshold shift is the vacuum step of a blank, which is the same stack with a layer of HfO₂, less this stack's. In trials with C alone, at eight cations a cell, no chain of bonds joined the silica to the hafnia in 12 of 16 cells. The shift of such a cell is that of two separate faces with the oxide between them, and not of a bonded gate stack. About half of the carbon was free CO₂. The blank's layer has as many cations as this one. What HSE06 adds to the blank is taken from a blank with eight. No cell was tested for whether bonds still join the silica to the hafnia.", "check_against_measurements": "At this dose the method failed its check. With La, Al and Y, mean shifts from the blank were 0.37 V off, where predicting no shift gives 0.29, though the three came out in the measured order. From the stack with no layer, which wasn't the check's zero, they were 0.20 V off. The measured values were interpolated or scaled from other doses, and the other elements and quantities are unchecked at this one. No measured shift was compared for C.", "limits": "There is no silicon channel, gate metal or fixed charge, and the layer was put at the interface by hand. The potentials have no explicit long-range electrostatics. PET-MAD's energies favour large dipoles more than r²SCAN's do, so it probably exaggerates differences between layers. The slab's free faces can set its gap. The melt's height is fixed by an assumed volume for each oxide, which the added thickness mostly repeats.", "note": "This is one small glass. Its step scatters from glass to glass by 0.6 to 1.2 V, depending on the layer, so only the mean of many is a prediction. A state's shares are as the DFT code divides it among the atoms, and another division would give other shares.", "zero_of_the_shifts": "The blank only adds HfO₂ to HfO₂, which should shift nothing, yet its vacuum step lies 0.41 ± 0.05 V from that of the stack with no layer, for an unknown cause. So the zero of these shifts is unsure by about that much, and those from the blank were mostly more negative than the measured ones.", "r2SCAN": {"vacuum_step_hafnia_less_silica_eV": -0.347, "slab_gap_eV": 3.834, "highest_filled_state_shares": {"O": 0.94, "Si": 0.0, "Hf": 0.03, "C": 0.03}, "lowest_empty_state_shares": {"O": 0.4, "Si": 0.0, "Hf": 0.6, "C": 0.0}, "threshold_shift_V": -1.31, "largest_force_left_eV_per_angstrom": 0.345, "dopants": {"C": {"effective_coordination_number": 2.07, "oxygen_bond_angstrom": 1.171, "share_of_its_oxygens_on_Si": 0.0, "share_of_its_oxygens_on_Hf": 0.16}}, "Si_O_Si_bridges": 48, "oxygens_on_one_Si": 0, "O_O_bonds": 0}, "structure_from_the_learned_potentials": {"cell_angstrom": [10.5, 10.5, 32.0], "elements": "O O O O O O O O Si O Si O O O Si O Si O O Si O Si O O Si Si Si O O O Si O O O Si O Si O O O Si O O O O O O O O Si Si Si Si O Si O O O O Si O O Si O Si O Si O O O Si Si Hf O O Hf Hf O O O O Hf O O O O O Hf O Hf O O O O Hf O O Hf O Hf O Hf O O O O O O Hf O O O O Hf Hf Hf O Hf O O Hf O O O Hf O Hf O O O Hf Hf O O Hf O Hf O O O Hf O Hf O O O O O O C O O O O C O C O O C O O C O C O O O O O O C C O C O C C C O", "tags": "001010101101101100101000000111100101010101101000101000101111001110101011212122221212212111121121211212122211222212112122112122122122112111121211111111111111111111111111111111111111", "positions_angstrom": [[5.346, 7.885, 5.402], [6.791, 5.822, 5.802], [7.481, 10.112, 10.301], [0.037, 2.566, 6.618], [6.31, 6.24, 11.947], [3.437, 4.273, 8.037], [8.772, 5.379, 12.05], [1.665, 0.792, 5.649], [3.653, 9.013, 11.118], [7.242, 2.103, 10.123], [1.586, 2.216, 6.412], [7.3, 4.939, 9.867], [0.725, 9.439, 10.111], [2.336, 8.826, 7.148], [7.949, 0.844, 9.356], [1.72, 3.423, 9.812], [7.77, 0.373, 6.25], [4.191, 5.452, 5.778], [6.886, 3.644, 12.183], [1.474, 7.513, 7.624], [5.26, 1.682, 11.973], [8.383, 5.905, 6.072], [7.542, 0.557, 7.846], [5.347, 9.317, 7.598], [9.937, 8.491, 5.862], [5.214, 8.133, 8.713], [2.143, 9.734, 5.787], [0.599, 4.218, 11.951], [4.903, 8.536, 12.005], [3.922, 8.593, 9.571], [10.449, 0.23, 10.707], [5.153, 6.782, 7.797], [8.458, 3.424, 7.937], [2.825, 2.624, 12.05], [2.932, 2.97, 8.852], [3.347, 0.096, 11.224], [5.375, 6.476, 6.2], [7.423, 8.61, 12.316], [8.534, 5.994, 7.697], [2.374, 8.164, 11.601], [9.028, 3.075, 6.439], [7.58, 0.969, 12.533], [9.873, 4.914, 9.699], [8.937, 9.77, 5.951], [0.18, 6.888, 11.298], [9.098, 7.178, 5.325], [3.725, 9.862, 5.346], [1.899, 6.135, 6.845], [9.566, 0.88, 9.5], [8.52, 4.809, 8.807], [6.252, 7.802, 11.515], [2.922, 4.879, 6.606], [5.168, 9.394, 5.969], [10.449, 7.977, 7.316], [7.995, 10.037, 11.85], [0.84, 8.941, 5.083], [6.326, 7.835, 9.872], [0.688, 1.51, 11.344], [9.6, 10.048, 11.914], [1.406, 2.96, 11.329], [6.382, 10.398, 5.536], [2.355, 1.893, 7.798], [1.169, 7.927, 10.557], [4.043, 2.223, 9.751], [6.769, 2.113, 11.691], [8.192, 1.866, 5.742], [3.85, 1.629, 11.263], [2.261, 3.598, 5.814], [1.612, 7.19, 9.187], [8.988, 4.465, 5.587], [10.165, 5.357, 11.237], [7.292, 5.046, 11.493], [3.961, 2.431, 26.492], [7.052, 0.721, 23.247], [2.672, 4.184, 26.862], [0.115, 3.954, 21.517], [1.295, 4.183, 25.392], [0.173, 9.433, 25.096], [7.953, 5.926, 24.902], [7.948, 9.428, 24.901], [7.933, 10.026, 17.423], [3.958, 9.431, 26.493], [4.101, 5.487, 13.784], [5.426, 5.932, 25.094], [5.112, 7.681, 26.913], [1.871, 9.86, 20.974], [2.699, 9.431, 24.91], [5.902, 0.585, 21.422], [7.384, 2.146, 21.078], [7.993, 5.889, 22.667], [5.242, 3.731, 14.776], [7.917, 7.68, 26.854], [1.872, 0.743, 23.154], [5.413, 0.176, 19.528], [1.295, 7.684, 25.394], [6.306, 6.019, 21.358], [2.667, 0.681, 26.864], [0.536, 0.862, 21.138], [4.672, 2.183, 21.865], [3.963, 5.931, 26.49], [6.701, 4.029, 23.106], [6.546, 4.183, 25.387], [5.987, 8.36, 15.149], [10.358, 7.684, 26.917], [5.114, 4.182, 26.915], [2.669, 7.684, 26.866], [6.216, 3.809, 19.555], [10.086, 2.096, 22.505], [9.206, 9.431, 26.485], [2.703, 5.935, 24.909], [0.176, 2.433, 25.096], [5.422, 9.433, 25.097], [9.266, 4.354, 23.076], [9.208, 2.432, 26.486], [8.239, 2.484, 22.917], [5.512, 4.104, 21.404], [5.109, 0.682, 26.917], [2.337, 5.999, 22.652], [7.916, 0.684, 26.85], [10.356, 0.682, 26.914], [8.134, 3.318, 19.587], [1.766, 2.612, 21.161], [7.919, 4.184, 26.863], [0.99, 3.711, 17.257], [6.539, 0.683, 25.385], [7.95, 2.44, 24.902], [2.66, 9.305, 22.643], [0.178, 5.934, 25.101], [10.36, 4.181, 26.916], [9.175, 7.399, 22.502], [1.293, 0.683, 25.392], [9.208, 5.93, 26.488], [3.662, 7.419, 22.048], [1.479, 7.746, 23.316], [6.542, 7.683, 25.384], [6.685, 1.271, 15.558], [5.519, 7.908, 21.492], [9.674, 10.182, 21.889], [4.604, 9.788, 22.258], [2.701, 2.429, 24.91], [8.331, 9.15, 22.794], [5.423, 2.433, 25.096], [2.876, 2.619, 22.771], [1.468, 4.118, 23.295], [1.14, 5.605, 21.171], [9.359, 4.972, 15.211], [9.767, 5.861, 18.221], [3.817, 4.536, 22.394], [8.329, 3.099, 17.332], [2.891, 1.433, 17.383], [9.951, 2.484, 19.986], [4.844, 0.343, 14.505], [4.1, 4.26, 17.538], [9.758, 8.828, 16.648], [4.665, 4.606, 14.279], [5.951, 6.616, 16.676], [5.945, 7.509, 15.929], [1.858, 5.196, 15.703], [7.034, 9.339, 21.29], [1.028, 9.546, 18.689], [3.884, 5.066, 19.699], [8.696, 7.116, 14.637], [5.755, 0.8, 15.042], [6.687, 7.66, 23.288], [9.348, 6.761, 18.825], [1.728, 8.72, 18.315], [8.914, 7.669, 19.392], [2.775, 1.334, 18.535], [9.525, 2.023, 15.665], [4.843, 9.569, 17.672], [2.962, 1.557, 16.235], [4.032, 4.659, 18.615], [9.034, 6.047, 14.913], [8.725, 4.777, 20.715], [1.42, 4.457, 16.476], [5.096, 8.452, 19.593], [8.838, 9.425, 17.028], [5.104, 9.558, 18.855], [8.928, 2.557, 16.479], [0.256, 10.391, 18.971]]}, "structure_after_r2SCAN": {"cell_angstrom": [10.5, 10.5, 32.0], "elements": "O O O O O O O O Si O Si O O O Si O Si O O Si O Si O O Si Si Si O O O Si O O O Si O Si O O O Si O O O O O O O O Si Si Si Si O Si O O O O Si O O Si O Si O Si O O O Si Si Hf O O Hf Hf O O O O Hf O O O O O Hf O Hf O O O O Hf O O Hf O Hf O Hf O O O O O O Hf O O O O Hf Hf Hf O Hf O O Hf O O O Hf O Hf O O O Hf Hf O O Hf O Hf O O O Hf O Hf O O O O O O C O O O O C O C O O C O O C O C O O O O O O C C O C O C C C O", "tags": "001010101101101100101000000111100101010101101000101000101111001110101011212122221212212111121121211212122211222212112122112122122122112111121211111111111111111111111111111111111111", "positions_angstrom": [[5.346, 7.885, 5.402], [6.791, 5.822, 5.802], [7.483, 10.073, 10.302], [0.037, 2.566, 6.618], [6.251, 6.199, 11.922], [3.437, 4.273, 8.037], [8.75, 5.422, 12.038], [1.665, 0.792, 5.649], [3.666, 9.024, 11.12], [7.223, 2.058, 10.149], [1.586, 2.216, 6.412], [7.296, 4.906, 9.866], [0.741, 9.445, 10.117], [2.336, 8.826, 7.148], [7.938, 0.816, 9.365], [1.715, 3.414, 9.809], [7.77, 0.373, 6.25], [4.191, 5.452, 5.778], [6.937, 3.616, 12.206], [1.474, 7.513, 7.624], [5.239, 1.71, 12.018], [8.383, 5.905, 6.072], [7.542, 0.557, 7.846], [5.347, 9.317, 7.598], [9.937, 8.491, 5.862], [5.214, 8.133, 8.713], [2.143, 9.734, 5.787], [0.572, 4.218, 11.94], [4.924, 8.548, 12.0], [3.931, 8.598, 9.575], [10.444, 0.224, 10.71], [5.153, 6.782, 7.797], [8.458, 3.424, 7.937], [2.797, 2.619, 12.054], [2.932, 2.97, 8.852], [3.364, 0.106, 11.204], [5.375, 6.476, 6.2], [7.439, 8.549, 12.31], [8.534, 5.994, 7.697], [2.391, 8.171, 11.598], [9.028, 3.075, 6.439], [7.542, 0.907, 12.548], [9.865, 4.927, 9.704], [8.937, 9.77, 5.951], [0.19, 6.897, 11.294], [9.098, 7.178, 5.325], [3.725, 9.862, 5.346], [1.899, 6.135, 6.845], [9.552, 0.855, 9.501], [8.52, 4.809, 8.807], [6.248, 7.768, 11.508], [2.922, 4.879, 6.606], [5.168, 9.394, 5.969], [10.449, 7.977, 7.316], [7.988, 9.993, 11.855], [0.84, 8.941, 5.083], [6.328, 7.819, 9.866], [0.658, 1.517, 11.344], [9.591, 10.031, 11.905], [1.383, 2.963, 11.324], [6.382, 10.398, 5.536], [2.355, 1.893, 7.798], [1.184, 7.932, 10.56], [4.045, 2.246, 9.768], [6.765, 2.083, 11.724], [8.192, 1.866, 5.742], [3.843, 1.643, 11.275], [2.261, 3.598, 5.814], [1.621, 7.198, 9.187], [8.988, 4.465, 5.587], [10.153, 5.376, 11.244], [7.282, 5.028, 11.493], [3.33, 1.914, 26.93], [6.412, 0.193, 23.668], [2.042, 3.667, 27.3], [-0.558, 3.446, 21.944], [0.665, 3.666, 25.83], [-0.457, 8.916, 25.534], [7.323, 5.409, 25.34], [7.317, 8.911, 25.339], [7.152, 9.594, 18.051], [3.327, 8.914, 26.931], [3.261, 5.397, 13.423], [4.796, 5.415, 25.532], [4.481, 7.164, 27.351], [1.176, 9.345, 21.393], [2.069, 8.914, 25.348], [5.229, 0.064, 21.881], [6.632, 1.724, 21.532], [7.33, 5.383, 23.11], [4.536, 3.874, 14.631], [7.287, 7.163, 27.292], [1.204, 0.224, 23.587], [4.686, -0.334, 19.986], [0.664, 7.167, 25.832], [5.638, 5.488, 21.809], [2.036, 0.164, 27.302], [-0.162, 0.354, 21.536], [3.992, 1.646, 22.344], [3.333, 5.414, 26.928], [6.049, 3.528, 23.573], [5.916, 3.666, 25.825], [5.114, 8.075, 15.644], [9.728, 7.167, 27.355], [4.483, 3.665, 27.353], [2.039, 7.167, 27.304], [5.504, 3.336, 19.967], [9.42, 1.588, 22.928], [8.576, 8.914, 26.923], [2.073, 5.418, 25.347], [-0.455, 1.916, 25.534], [4.792, 8.916, 25.535], [8.607, 3.841, 23.504], [8.578, 1.915, 26.924], [7.576, 1.977, 23.354], [4.877, 3.544, 21.856], [4.479, 0.165, 27.355], [1.677, 5.481, 23.073], [7.286, 0.167, 27.288], [9.726, 0.165, 27.352], [7.43, 2.843, 19.979], [1.08, 2.078, 21.577], [7.289, 3.668, 27.301], [0.097, 3.047, 17.194], [5.909, 0.166, 25.823], [7.319, 1.923, 25.34], [1.983, 8.788, 23.068], [-0.452, 5.417, 25.539], [9.73, 3.664, 27.354], [8.491, 6.898, 22.887], [0.662, 0.166, 25.83], [8.577, 5.413, 26.926], [2.987, 6.91, 22.47], [0.824, 7.228, 23.746], [5.912, 7.166, 25.822], [5.649, 0.817, 15.546], [4.848, 7.369, 21.94], [8.956, 9.689, 22.271], [3.937, 9.264, 22.7], [2.071, 1.912, 25.348], [7.651, 8.644, 23.22], [4.793, 1.916, 25.535], [2.187, 2.094, 23.194], [0.816, 3.605, 23.721], [0.487, 5.078, 21.59], [8.175, 3.708, 15.259], [7.807, 4.742, 18.418], [3.137, 4.012, 22.72], [7.537, 2.056, 17.778], [2.441, 1.022, 17.861], [9.22, 1.954, 20.396], [3.862, 0.095, 14.251], [3.075, 4.228, 17.815], [8.53, 8.041, 17.003], [3.894, 4.632, 14.026], [5.301, 6.489, 17.333], [5.182, 7.303, 16.51], [0.828, 4.519, 15.553], [6.352, 8.819, 21.711], [0.145, 8.759, 19.24], [3.224, 4.985, 20.004], [7.19, 5.779, 14.926], [4.749, 0.452, 14.907], [6.025, 7.154, 23.719], [7.706, 5.763, 18.996], [0.694, 7.782, 18.986], [7.606, 6.779, 19.519], [2.08, 0.894, 18.958], [8.631, 0.846, 16.129], [3.993, 9.08, 18.167], [2.758, 1.189, 16.755], [3.17, 4.606, 18.907], [7.678, 4.744, 15.092], [8.052, 4.261, 21.148], [0.469, 3.782, 16.372], [4.405, 7.942, 20.043], [7.838, 8.816, 17.529], [4.344, 9.056, 19.335], [8.092, 1.446, 16.945], [-0.497, 9.744, 19.372]]}, "run_times": ["melt and quench of 2 cells with the learned potential PET-MAD, 64 runs (180 atoms): 2,877 to 6,051 s each on 4 vCPUs (AMD EPYC, Intel Xeon).", "r²SCAN relaxation, 117 runs (180 atoms): 285 to 1,718 s each on 16 vCPUs (AMD EPYC, Intel Xeon).", "HSE06 single point, 3 runs (180 atoms): 545 to 676 s each on 16 vCPUs (AMD EPYC).", "r²SCAN relaxation, 4 runs (180 atoms): 902 to 1,943 s each on 16 vCPUs (AMD EPYC, Intel Xeon)."]}